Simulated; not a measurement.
{"formula": "Y2AgGa3", "space_group": "P3m1", "property": "electric field gradients and quadrupole couplings", "method": {"name": "r²SCAN", "program": "dft", "known_error": "In our tests on 74 crystals, 83 quadrupole couplings of various elements lay typically 10% from the measured ones, and within 25% four times in five, though small ones can be far off."}, "notes": ["The gradients are for atoms at rest. Vzz is the tensor's principal value of largest size. A coupling is the size of eQVzz/h, for the isotope's tabulated quadrupole moment Q (Stone, IAEA, INDC(NDS)-0833, 2021). A site's number counts its element's sites in the structure's order."], "caution": "Some of these results are doubtful; see the notes after them.", "structure": {"cell": {"a": 4.461, "c": 7.268}, "sites": [["Y", "1a", 0, 0, 0], ["Y", "1a", 0, 0, 0.481], ["Ag", "1b", "1/3", "2/3", 0.2077], ["Ga", "1b", "1/3", "2/3", 0.7857], ["Ga", "1c", "2/3", "1/3", 0.2715], ["Ga", "1c", "2/3", "1/3", 0.6906]], "relaxed_in": "r²SCAN", "starting_structure": "a calculated one from the Materials Project"}, "values": {"sites": {"Y1": {"Vzz_1e21_V_per_m2": -1.49, "asymmetry": 0.0}, "Y2": {"Vzz_1e21_V_per_m2": -2.41, "asymmetry": 0.0}, "Ag": {"Vzz_1e21_V_per_m2": 9.58, "asymmetry": 0.0}, "Ga1": {"Vzz_1e21_V_per_m2": -0.61, "asymmetry": 0.0, "Vzz_axis": "along c", "isotope": "69Ga", "quadrupole_coupling_size_MHz": 2.54, "highest_NQR_line_MHz": 1.27}, "Ga2": {"Vzz_1e21_V_per_m2": 11.2, "asymmetry": 0.0, "Vzz_axis": "along c", "isotope": "69Ga", "quadrupole_coupling_size_MHz": 46.3, "highest_NQR_line_MHz": 23.2}, "Ga3": {"Vzz_1e21_V_per_m2": 1.9, "asymmetry": 0.0, "Vzz_axis": "along c", "isotope": "69Ga", "quadrupole_coupling_size_MHz": 7.84, "highest_NQR_line_MHz": 3.92}}}, "ground_state": {"method": "r²SCAN", "program": "dft", "energy_above_hull_meV_per_atom": 27, "magnetic_order": "none"}, "notes_on_the_results": {"notes": ["By Löwdin's projections, Ga1's p orbital along the axis of Vzz holds 0.88 electrons, and the two across it 0.77 each on average; Ga2's p orbital along the axis of Vzz holds 0.69 electrons, and the two across it 1.00 each on average; Ga3's p orbital along the axis of Vzz holds 0.74 electrons, and the two across it 0.77 each on average. These counts move charge from anions to cations, so they compare only between sites with like neighbours, and to about 0.03 electron. In our tests such counts followed large changes of a gradient, but not always those of about 10%.", "At Y1, Y2 and Ag, a coarser mesh of k-points may change the gradient by up to a quarter, or by 0.04 × 10²¹ V/m² where it is small.", "The remaining notes are on the crystal's structure and ground state.", "Another structure of this formula, one built by analogy with a form of Er₂CoGa₃, in space group P6_3/mmc, lies 9 meV per atom below the crystal."]}, "run_times": {"this_property": ["r²SCAN single point with electric field gradients (6 atoms, 3,600 k-points): 27 s on 16 vCPUs (Intel Xeon).", "r²SCAN single point with electric field gradients (6 atoms, 1,764 k-points): 30 s on 4 vCPUs (Intel Xeon).", "r²SCAN single point (6 atoms, 847 k-points): 38 s on 4 vCPUs (Intel Xeon).", "Together these used 12 vCPU-minutes."]}}